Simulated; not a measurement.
{"material": "amorphous ZrSiO₄", "defect": "B in place of Si", "method": "These results are calculated by density functional theory, in the hybrid HSE06 unless a key names another functional. The film is modelled by 6 periodic cells, with no surface, which were chosen from 8 for a low energy, a wide gap and few dangling bonds. First the learned potential PET-MAD-S 1.6 quenched them from the melt at about 70 K/ps, with springs to keep hot anions from pairing. r²SCAN then aged each by keeping whichever of over 100 local disturbances lowered it, and r²SCAN+rVV10 relaxed it to zero stress. Plain r²SCAN then relaxed its atoms once more. Each site is a random Si atom of a cell. The film only relaxes about the defect, and isn't melted or annealed with it, so an impurity that was there during growth may be bonded otherwise. Our plane-wave PAW DFT code relaxed each charge at fixed volume and spin, first in r²SCAN (500 eV) from distorted starts and from the neighbouring charges' structures, and then in HSE06 (450 eV) from the best of those, at Γ. Spin–orbit coupling and zero-point motion are left out. Charged cells have Kumagai and Oba's correction, and vertical levels that of Gake et al., both in our own code, with the film's dielectric constants from perturbation theory in r²SCAN, at Γ in one to three of its cells.", "known_error": "In our tests, mostly on vacancies, H and main-group guests in oxides and nitrides, a site's thermodynamic level in HSE06 moved by 0.05 eV in VASP at the same structures (root mean square), by 0.2 in a cell four times as large, and by 0.2 with 60% more starts, which moved a mean of six sites by 0.1. Most hardly moved, and a few by 1 eV or more. Those starts moved HSE06's vertical levels by 0.4 eV, and formation energies in both HSE06 and r²SCAN by 0.2, apart from two sites in Si₃N₄. Where we compared them, HSE06's gaps of such cells lay from about 1.5 eV under measured ones (SiO₂ and AlN) to about 1 over (Nb₂O₅), so whether a level near an edge is in a real film's gap isn't settled.", "check_against_measurements": "In HSE06, eleven vertical levels in amorphous oxides were 0.9 eV from measured absorption, photoemission and detrapping energies (root mean square), which misses our bar of 0.6, though an absorption also has the attraction that these leave out. The error in a change was 1.2 eV, against 2.1 for predicting none. HSE06's thermodynamic levels in two silicate glasses failed against redox potentials in melts: under 80% of pairs were in order, and changes were worse than predicting none. A melt compensates each charge and these cells don't, and the errors follow the defect's charge, by about 1 eV for each unit.", "definitions": "A level is the Fermi level at which two relaxed charges are equal in energy, whatever barrier lies between them. A vertical level keeps the atoms of its first charge, and has no attraction between electron and hole. Each method's edges are its own highest filled and lowest empty levels of the same cell with nothing added. They can be tail states, and they and the film's own traps can lie on the miscoordinated atoms that a fast quench leaves. U is the level at which a charge gains an electron less that at which it loses one. It is given only at sites where every carrier is on or beside the defect, and the spin on the B changes in both steps with no bond between anions made or broken, so its mean needn't be the difference of the mean levels. A carrier counts as spread if under about half of it lies in a sphere of 15 atoms' volume. So small a cell can't hold a shallow, hydrogen-like state. A state with no unpaired electron is spin-restricted. Each method has its own state of each charge, which is the lowest that it found, except that one with a spread carrier has to be 0.7 eV lower to count, and one with a carrier trapped elsewhere 0.5 eV. Charges that weren't tried can be lower, as the film itself can trap further carriers. A bond is any contact within 0.45 Å of the covalent radii's sum that no third atom bridges at over 80°. Formation energies have the Fermi level at the method's own valence edge, and exchange atoms with α-rhombohedral B and Si. They leave out what the glass itself gained, where undoing the defect shows a gain. If the B held all the change, its formal valence would be the charge plus 4. An atom's spin or share is that in its Voronoi cell.", "charges_tried": ["0", "−1"], "site": "6 of 6", "place_angstrom": [10.55, 1.3, 10.58], "bonds_of_the_Si_that_was_there_in_r2scan": "O at 1.60, O at 1.62, O at 1.65, O at 1.65 Å", "the_host_cells_atoms_by_number_of_bonds_in_r2scan": {"O": {"2": 35, "3": 34, "4": 3}, "Si": {"4": 18}, "Zr": {"5": 2, "6": 10, "7": 6}}, "structure_before_relaxing_made_from_the_r2scan_host": {"lattice_angstrom": [[11.493, 0.127, -0.229], [0.129, 11.53, 0.532], [-0.223, 0.533, 11.874]], "positions_angstrom": {"O1": [0.69, 11.19, 5.48], "O2": [3.76, 3.92, 1.26], "O3": [10.2, 10.14, 3.83], "O4": [6.95, 8.45, 7.84], "O5": [6.27, 6.02, 8.61], "O6": [3.19, 11.39, 8.85], "O7": [3.93, 5.15, 7.48], "O8": [8.71, 8.94, 1.39], "O9": [8.44, 11.08, 5.5], "O10": [2.68, 10.1, 6.4], "O11": [10.08, 3.16, 7.82], "O12": [5.23, 7.72, 4.8], "O13": [10.98, 7.57, 9.25], "O14": [10.46, 5.07, 10.06], "O15": [11.54, 8.64, 5.4], "O16": [4.95, 1.86, 7.53], "O17": [3.82, 9.1, 10.24], "O18": [7.54, 11.36, 7.92], "O19": [10.24, 3.72, 0.63], "O20": [3.02, 7.05, 5.9], "O21": [3.48, 1.28, 5.2], "O22": [6.88, 4.84, 4.14], "O23": [6.75, 7.47, 2.42], "O24": [1.28, 9.05, 11.17], "O25": [6.57, 9.98, 9.75], "O26": [8.97, 4.36, 5.8], "O27": [11.13, 8.78, 13.45], "O28": [5.29, 3.03, 3.14], "O29": [2.55, 6.64, 0.9], "O30": [4.29, 5.33, 4.16], "O31": [8.18, 4.93, 10.75], "O32": [4.55, 6.66, 10.72], "O33": [1.39, 9.73, 3.57], "O34": [9.21, 3.63, 3.26], "O35": [4.28, 10.37, 4.34], "O36": [6.21, 10.03, 1.52], "O37": [0.1, 1.9, 9.8], "O38": [2.37, 0.59, 2.05], "O39": [9.17, 9.41, 8.63], "O40": [11.55, 9.71, 7.76], "O41": [2.96, 7.49, 3.36], "O42": [4.43, 7.83, 7.79], "O43": [8.82, 8.46, 5.57], "O44": [0.95, 11.07, 9.72], "O45": [5.23, 10.45, 7.42], "O46": [7.61, 9.39, 3.67], "O47": [5.19, 3.4, 5.66], "O48": [7.07, 6.38, 6.16], "O49": [8.57, 1.82, 6.14], "O50": [11.35, 6.31, 6.96], "O51": [7.18, 7.32, 10.57], "O52": [2.22, 6.84, 8.62], "O53": [2.78, 11.99, 0.08], "O54": [0.15, 0.36, 0.32], "O55": [9.56, 6.41, 0.81], "O56": [5.38, 3.83, 9.91], "O57": [4.55, 0.02, 10.54], "O58": [10.07, 11.45, 10.59], "O59": [1.4, 2.62, 0.62], "O60": [7.43, 3.57, 7.74], "O61": [6.29, 3.94, 0.83], "O62": [5.07, 1.53, 1.05], "O63": [3.18, 9.65, 1.08], "O64": [9.4, 2.46, 10.74], "O65": [1.08, 3.78, 8.33], "O66": [8.83, 6.71, 8.18], "O67": [0.55, 1.43, 7.18], "O68": [9.76, 8.74, 11.14], "O69": [8.99, 6.11, 3.79], "O70": [1.56, 5.66, 10.85], "O71": [0.67, 4.98, 2.42], "O72": [6.17, 1.0, 5.34], "Si73": [4.84, 1.78, 5.86], "Si74": [0.12, 2.5, 8.3], "Si75": [5.39, 4.18, 4.24], "Si76": [7.24, 8.97, 2.07], "Si77": [8.52, 4.61, 4.3], "Si78": [9.54, 4.05, 10.99], "Si79": [7.65, 9.83, 8.53], "Si80": [5.1, 3.08, 1.51], "Si81": [3.36, 6.64, 7.47], "Si82": [7.32, 6.81, 7.65], "Si83": [8.76, 3.23, 6.93], "Si84": [0.22, 9.81, 4.7], "Si85": [9.93, 8.02, 0.87], "Si86": [7.61, 0.58, 5.95], "Si87": [3.86, 6.85, 4.49], "Si88": [8.87, 9.81, 4.64], "Si89": [1.6, 1.04, 0.66], "Zr90": [2.65, 11.39, 4.5], "Zr91": [10.99, 9.79, 9.79], "Zr92": [1.9, 8.35, 1.93], "Zr93": [1.38, 11.11, 7.67], "Zr94": [9.2, 6.89, 10.25], "Zr95": [5.49, 4.02, 8.0], "Zr96": [1.93, 4.5, 0.93], "Zr97": [0.52, 5.55, 8.96], "Zr98": [2.58, 10.75, 10.82], "Zr99": [4.62, 11.22, 1.19], "Zr100": [10.51, 8.03, 7.04], "Zr101": [10.24, 4.96, 2.11], "Zr102": [5.49, 8.12, 9.6], "Zr103": [6.39, 4.79, -0.94], "Zr104": [2.58, 7.43, 10.82], "Zr105": [4.42, 9.31, 6.1], "Zr106": [7.33, 7.28, 4.37], "Zr107": [5.13, 11.56, 9.09], "B108": [10.55, 1.3, 10.58]}}, "gap_in_hse06_ev": 5.68, "gap_in_r2scan_ev": 4.44, "levels": [{"charges": "0/−1", "above_valence_edge_in_hse06_ev": 1.47, "below_conduction_edge_in_hse06_ev": 4.21, "above_valence_edge_in_r2scan_ev": 0.63, "notes_on_hse06": ["Here the spin changes on the atoms beside the B, and hardly on the B itself."]}], "vertical_levels": [{"from_charge": "0", "to_charge": "−1", "above_valence_edge_in_hse06_ev": 3.98, "below_conduction_edge_in_hse06_ev": 1.7}], "states_in_hse06": [{"charge": "0", "unpaired_electrons": 1, "carriers": "on or beside the defect", "lowest_of_the_charges_tried_at_fermi_levels": "below 1.47 eV", "formation_energy_in_r2scan_ev": 4.23, "bonds_of_the_added_B": "O at 1.44, O at 1.46, O at 1.47, O at 1.53 Å", "atoms_with_most_spin": [{"atom": "O58", "spin": 0.86, "from_the_added_atom_angstrom": 1.5, "bonds": "B at 1.53, Zr at 2.27 Å"}, {"atom": "O37", "spin": 0.11, "from_the_added_atom_angstrom": 1.4, "bonds": "B at 1.44, Si at 1.61 Å"}], "other_minima": [{"uncorrected_energy_over_this_in_hse06_ev": 0.31, "unpaired_electrons": 1}], "unpaired_electrons_tried_in_either_method": [1], "starts": {"HSE06": 4, "r²SCAN": 12}, "largest_force_ev_per_angstrom": 0.028, "relaxed_positions_of_atoms_that_moved_over_0.15_angstrom": {"O38": [2.14, 0.62, 2.1], "O54": [0.03, 0.47, 0.23], "O58": [10.24, 11.72, 10.51], "B108": [10.62, 1.48, 10.63]}}, {"charge": "−1", "unpaired_electrons": 0, "lowest_of_the_charges_tried_at_fermi_levels": "above 1.47 eV", "formation_energy_in_r2scan_ev": 4.86, "correction_included_in_hse06_ev": 0.16, "bonds_of_the_added_B": "O at 1.34, O at 1.38, O at 1.42 Å", "unpaired_electrons_tried_in_either_method": [0], "starts": {"HSE06": 1, "r²SCAN": 11}, "largest_force_ev_per_angstrom": 0.017, "relaxed_positions_of_atoms_that_moved_over_0.15_angstrom": {"O1": [0.74, 11.29, 5.59], "O2": [3.34, 3.49, 1.04], "O8": [8.81, 8.87, 1.49], "O9": [8.37, 10.91, 5.64], "O11": [10.19, 3.37, 7.44], "O14": [10.28, 5.09, 9.81], "O15": [11.53, 8.77, 5.54], "O19": [10.58, 3.76, 0.33], "O22": [6.7, 4.89, 3.95], "O26": [8.82, 4.03, 5.35], "O28": [4.97, 3.11, 3.03], "O29": [2.55, 6.88, 1.0], "O30": [4.12, 5.38, 4.13], "O31": [8.18, 4.97, 10.95], "O33": [1.4, 9.83, 3.71], "O34": [8.91, 3.63, 2.75], "O35": [4.39, 10.31, 4.54], "O36": [6.42, 10.11, 1.52], "O37": [-0.25, 1.99, 9.67], "O38": [2.81, 0.31, 2.07], "O40": [11.49, 9.84, 7.87], "O41": [2.96, 7.73, 3.42], "O49": [8.71, 1.63, 6.25], "O53": [2.98, 12.01, 0.07], "O54": [1.0, -0.97, 0.5], "O55": [9.66, 6.41, 0.69], "O56": [5.5, 3.79, 9.82], "O58": [9.95, 11.75, 10.37], "O59": [1.0, 1.83, 0.86], "O60": [7.5, 3.58, 7.56], "O61": [5.9, 4.11, 0.78], "O62": [5.22, 1.54, 1.0], "O63": [3.52, 9.57, 1.0], "O64": [9.23, 2.49, 10.51], "O69": [8.91, 6.01, 3.62], "O70": [1.36, 5.58, 11.0], "O71": [0.62, 4.61, 2.36], "Si75": [5.21, 4.22, 4.14], "Si77": [8.31, 4.52, 3.94], "Si78": [9.52, 4.05, 10.82], "Si80": [4.85, 3.04, 1.4], "Si83": [8.8, 3.18, 6.71], "Si84": [0.23, 9.91, 4.83], "Si89": [1.77, 0.42, 0.77], "Zr90": [2.77, 11.31, 4.59], "Zr91": [10.98, 10.0, 9.86], "Zr92": [1.91, 8.63, 1.91], "Zr96": [1.44, 3.77, 0.75], "Zr99": [4.78, 11.21, 1.14], "Zr101": [10.22, 4.92, 1.93], "Zr104": [2.52, 7.35, 11.02], "Zr105": [4.4, 9.22, 6.22], "B108": [10.09, 1.53, 9.93]}}]}